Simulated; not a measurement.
{"formula": "SiP2O7", "space_group": "Pa-3", "property": "the electronic and static permittivities, Born charges and optical vibrations at Γ", "method": {"name": "the dielectric response, starting from the crystal as relaxed in HSE06", "program": "our DFT code", "run_in": "HSE06", "as_run": ["Our DFT code calculated the response to a field and the vibrations at Γ by perturbation theory in HSE06, for the relaxed crystal."], "by_quantity": ["birefringence: HSE06, of the electrons alone, at long wavelengths; in size", "refractive index: HSE06, of the electrons alone, at long wavelengths"], "in_general": "Perturbation theory gives the electronic permittivity and, except in most magnets, the Born charges. Where it can't take the ground state's functional, another stands in. Harmonic vibrations give the ions' part. Against measurements, r²SCAN's electronic permittivity was typically 5% off (HSE06's 2%), at worst 31% high or 66% low, and the top frequency 3%. Across 120 crystals, r²SCAN's static permittivity was typically 4% off below 20, and 21% above. Our DFT code gives the electrons' response and force constants. A repeat uses VASP. Our own scripts take slopes where runs give only forces or Berry phases, impose symmetry and sum rules, find the modes, and apply Gonze and Lee's formulas.", "caveats": ["This is the small average cell, with straight P–O–P links. The real cubic crystal has a cell 27 times as large, in which most are bent."]}, "notes": ["Our DFT code calculated the response to a field and the vibrations at Γ by perturbation theory in HSE06, for the relaxed crystal."], "structure": {"cell": {"a": 7.671}, "sites": [["Si", "4a", 0, 0, 0], ["P", "8c", 0.3813, 0.3813, 0.3813], ["O", "4b", 0.5, 0.5, 0.5], ["O", "24d", 0.0609, 0.6957, 0.4002]], "relaxed_in": "HSE06", "starting_structure": "a calculated one from the Materials Project"}, "values": {"electronic_permittivity": 2.52, "static_permittivity": 6.4, "refractive_index": 1.586, "birefringence": 0, "lowest_optical_vibration_at_Γ_in_cm⁻¹": 99, "highest_vibration_at_Γ_without_the_longitudinal_shift_in_cm⁻¹": 1378, "highest_vibration_at_Γ_with_the_longitudinal_shift_in_cm⁻¹": 1378}, "notes_on_the_results": {"notes": ["Electronic permittivity ε∞, with the ions held: 2.52. Well below the gap and above the vibrations, the mean gives a refractive index of 1.586.", "Born charges in e, as means over directions: Si +4.58, P +3.95, O1 −1.92 (principal values −3.92, −0.92 and −0.92), O2 −1.76 (principal values −3.08, −1.12 and −1.08).", "Static permittivity, with the ions free and the cell held: 6.38. Of the 3.87 that the ions add to the mean, 1.45 comes from the vibration at 443 cm⁻¹ (kinetic energy 58% O and 35% Si), 1.40 from that at 452 cm⁻¹ (64% O, 21% Si and 15% P) and 0.43 from that at 1214 cm⁻¹ (66% O and 34% P). The polar vibrations' mean frequency, weighted by what each adds and taken over inverse squares, is 442 cm⁻¹. That leaves out those under 142 cm⁻¹, which together add only 0.04.", "Optical vibrations at Γ, without the longitudinal shift, run from 99 to 1378 cm⁻¹, and number 117. The lowest one's kinetic energy is 84% O, and the highest one's 69% O and 31% P. With the field that a long polar wave brings, the polar vibrations reach 1364 cm⁻¹ at most, so the highest frequency is still the 1378 of one that isn't polar."]}, "run_times": {"this_calculation": ["Our DFT code, HSE06 DFPT Γ-point phonons with their ground state (40 atoms, 3×3×3 k-mesh): 8.4 min on 32 vCPUs (AMD EPYC).", "Our DFT code, HSE06 single point (40 atoms, 2×2×2 k-mesh): 9 s on 16 vCPUs (AMD EPYC).", "Our DFT code, HSE06 DFPT permittivity and Born charges with their ground state (40 atoms, 2×2×2 k-mesh): 2.0 min on 16 vCPUs (AMD EPYC).", "Together these used 5.1 vCPU-hours."]}}